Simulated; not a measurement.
{"formula": "K2ZrGe2O7", "space_group": "C2/c", "property": "point defect", "of": {"defect": "K vacancy"}, "method": {"name": "r²SCAN supercell at one k-point, searched from several starting structures in PBEsol, corrected for its size, and set against HSE06's band edges", "program": "VASP 6.6.1, with our DFT code for the band edges and the permittivity, and pydefect 0.10.1 for the correction"}, "notes": ["Charges from +1 to −1 were calculated, in a supercell of 72 atoms whose images lie 9.7 Å apart. There, at one mean-value k-point, away from Γ, VASP relaxed seven defect structures with PBEsol, and then, with r²SCAN, the best at each charge that the defect held. A relaxation stops, often at its first step in the second functional, once it is predicted to gain under 4 meV more in the first or 8 meV in the second, and that gain is counted. One that runs out of steps may have up to 50 meV left. The size correction (after Kumagai and Oba) uses a static permittivity of 10.4 to 13.9 by axis.", "The remaining notes are on the crystal's structure and ground state.", "The gap in r²SCAN is typically 20 to 30% too narrow, by our tests."], "caution": "Some of these results are doubtful; see the notes after them.", "structure": {"cell": {"a": 9.992, "b": 5.56, "c": 12.964, "beta": 105.21}, "sites": [["K", "8f", 0.1502, 0.2088, 0.6795], ["Zr", "4c", 0.25, 0.25, 0], ["Ge", "8f", 0.0363, 0.2811, 0.3781], ["O", "4e", 0, 0.1391, 0.25], ["O", "8f", 0.1221, 0.4488, 0.8716], ["O", "8f", 0.1268, 0.3404, 0.1022], ["O", "8f", 0.1319, 0.0599, 0.4587]], "relaxed_in": "r²SCAN", "starting_structure": "a measured one from the Crystallography Open Database"}, "values": {"stable_charges": null, "transition_levels": null, "formation_energy_with_fermi_level_at_valence_band_top_eV": null, "formation_energy_with_fermi_level_in_mid_gap_eV": null}, "ground_state": {"method": "r²SCAN", "program": "our DFT code", "energy_above_hull_meV_per_atom": 0, "magnetic_order": "none"}, "notes_on_the_results": {"notes": ["The band edges are HSE06's, by our DFT code, 5.9 eV apart. Aligned by the mean electrostatic potential, HSE06's valence-band top lies 0.79 eV below r²SCAN's, and its conduction-band bottom 0.32 eV above r²SCAN's, whose gap is 4.83 eV with the supercell's settings. Unless it is said below, a deep level stays put while those edges move, so its depth changes by that edge's shift.", "The defect's levels aren't settled, since at a charge of +1 the whole cell rearranged. Started from the same rearrangement, the perfect supercell gains nothing that matters in PBEsol, so the rearrangement is the defect's own, and reaches too far for this cell.", "The study goes on without counting those runs of the defect, so none of the numbers below is settled. That leaves no calculated state at a charge of +1, though one there may be stable. It may lie far lower, so any formation energy below may be far too high, and any charge beyond those that were calculated is a guess. As the Fermi level rises through the gap, the defect's charge goes from 0 to −1. (0/−1) lies 1.45 eV above the valence-band top and 4.49 eV below the conduction-band bottom: its hole traps itself on a single O (one with 1 Ge, 1 K and 1 Zr neighbours). That comes from the closed shell's own orbital, counted from the band edge, which avoids the self-interaction that spreads such a carrier. This level moves with that edge, so HSE06's shift is no part of its depth.", "At a charge of −1, its 9 nearest O (at first 2.69 to 3.28 Å away) move about 0.1 Å outwards, and its nearest Ge (at first 3.27 Å away) moves about 0.05 Å inwards. At a charge of 0 the defect has the trapped hole. 83% of its orbital is on one O. The O's bond to Ge, of 1.75 Å, lengthens by 0.08 Å, its bond to Zr, of 2.07 Å, lengthens by 0.37 Å, and its bond to K, of 2.87 Å, hardly changes. The O moves 0.22 Å relative to those neighbours.", "Formation energy, not settled: 0.38 eV with the Fermi level in mid-gap (1.90 eV at the valence-band top and −2.59 eV at the conduction-band bottom), under the conditions of growth that favour the defect most, with a chemical potential, counted from the element at 0 K, of −2.83 eV for K, in equilibrium with O₂ gas at 1000 K and 1 bar, solid K₄Ge₉O₂₀ from the Materials Project and solid ZrGeO₄ from the Materials Project. Under the conditions that favour it least, it costs 1.73 eV more. Where the energy is below zero, the defect would form until it had moved the Fermi level.", "At a charge of 0 the defect can capture an electron from the conduction-band bottom, which frees 4.49 eV. Its luminescence isn't settled, since its levels aren't, so these numbers are only for information. The atoms then move, by 3.6 amu^½ Å in mass-weighted distance, and give 1.55 eV to phonons, so the emission peaks at 2.95 eV. Of that relaxation, 0.43 eV is the correction for the cell's size, mostly for the ions' polarisation beyond it. The motion and its forces are only those within the cell. By the forces that set off that motion, the phonons' mean energy is 52 meV, and so the Huang–Rhys factor is 29. That makes the band 0.67 eV wide at half its height in the cold, and 0.77 eV at 300 K. The two states' parabolas cross 1.4 eV up, which is the classical barrier to capture without light. Any error in HSE06's gap passes into these energies.", "At a charge of +1 at least one starting structure didn't settle, or rearranged the whole cell, and is left out.", "These further numbers aren't settled. A state at a charge of +1 isn't counted, since the whole cell rearranged. If it is counted, then by r²SCAN's own states, at +1 and −1, without the trapped one, (+1/−1) lies 0.50 eV above the valence-band top."], "on_the_method": {"known_error": "This sort of defect wasn't checked systematically, but donors' levels deeper than 0.1 eV were 0.4 eV from measured ones on average, and anion vacancies' 0.6 eV; formation energies were 0.5 eV off for Schottky and Frenkel pairs, nearly all in halides, and a like calculation of neutral oxygen vacancies was 0.8 eV off."}}, "run_times": {"this_property": ["Our DFT code, r²SCAN single point (24 atoms, 32 k-points): 12 s on 4 vCPUs (AMD EPYC).", "Our DFT code, HSE06 single point with band energies (24 atoms, 15 k-points, bands at 2 k-points): 73 s on 16 vCPUs (Intel Xeon).", "Our DFT code, r²SCAN single point with band energies (24 atoms, 54 k-points, bands at 4 k-points): 30 s on 4 vCPUs (Intel Xeon).", "Our DFT code, r²SCAN DFPT Γ-point phonons, permittivity and Born charges with their ground state (24 atoms, 32 k-points, further k-points of its own for the field's response): 41 s on 16 vCPUs (AMD EPYC).", "pydefect, finite-size charge corrections, 17 runs: 2 to 4 s each on 4 vCPUs, summing to 44 s.", "Its runs, timed or not, include those on the perfect crystal, and any on an element, but not those behind its hull of competing phases."]}}